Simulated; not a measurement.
{"formula": "SnGeO3", "space_group": "R-3", "property": "effective masses", "method": {"name": "r²SCAN+rVV10 without spin–orbit coupling or phonons, as the bare bands' conductivity masses, averaged over each edge's carriers at 300 K", "program": "The DFT code and BoltzTraP2 26.3.1", "known_error": "In our tests against HSE06 with spin–orbit coupling, r²SCAN's mean masses were 8% off for the electrons of 12 semiconductors and 13% off for the holes of nine, which were mostly too light."}, "notes": ["A carrier's mass is the harmonic mean over directions.", "The distance to the next band is the least at one k-point, among the states within 0.1 eV of the edge.", "Coordinates of k are in the reciprocal axes of the conventional cell.", "The remaining notes are on the crystal's structure and ground state.", "The gap in r²SCAN+rVV10 is typically 20 to 30% too narrow, by our tests."], "caution": "The crystal's structure or ground state is in some doubt; see the notes after the results.", "values": {"electron_mass_mₑ": 0.96, "electron_masses_by_direction_mₑ": {"in the ab plane": 0.69, "along c": 3.9}, "electron_density_of_states_mass_mₑ": 3.6, "effective_density_of_conduction_states_at_300_K_per_cm3": 1.7e+20, "conduction_bottom_at": "near k = (0.33, 0.29, 0.33)", "distance_to_the_next_conduction_band_eV": 1.14, "hole_mass_mₑ": 0.52, "hole_masses_by_direction_mₑ": {"in the ab plane": 0.65, "along c": 0.38}, "hole_density_of_states_mass_mₑ": 0.53, "effective_density_of_valence_states_at_300_K_per_cm3": 9.6e+18, "valence_top_at": "Γ", "distance_to_the_next_valence_band_eV": 2.28}, "structure": {"cell": {"a": 4.924, "c": 20.86}, "sites": [["Sn", "6c", 0, 0, 0.1055], ["Ge", "6c", 0, 0, 0.3332], ["O", "18f", 0.0005, 0.3638, 0.0499]], "relaxed_in": "r²SCAN+rVV10", "starting_structure": "a calculated one from the Open Quantum Materials Database"}, "ground_state": {"method": "r²SCAN+rVV10", "program": "dft", "energy_above_hull_meV_per_atom": 22, "magnetic_order": "none"}, "notes_on_the_results": {"notes": ["The remaining notes are on the crystal's structure and ground state.", "Only estimates put some other structures of this formula higher, so one may still be lower. They rest partly on a stored DFT result in the DFT code's r²SCAN, shifted by a fit to the scale of the DFT code's r²SCAN+rVV10, and partly on structures that a learned potential relaxed, and DFT didn't."]}, "run_times": {"this_property": ["r²SCAN+rVV10 single point with band energies, 3 runs (10 atoms, 81 k-points): from 10 s (bands at 1 k-point) to 17 s (bands at 68 k-points) on 4 vCPUs (Intel Xeon), summing to 41 s.", "r²SCAN+rVV10 single point with band energies, 4 runs (10 atoms, 81 k-points): from 9 s (bands at 263 k-points) to 16 s (bands at 279 k-points) on 16 vCPUs, summing to 47 s.", "BoltzTraP2, band interpolation and Boltzmann transport (10 atoms, 2 bands, 606 irreducible k-points): 37 s on 4 vCPUs (AMD EPYC).", "Together these used 18 vCPU-minutes."]}}